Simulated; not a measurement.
{"material": "amorphous Ge₃₀Se₅₂S₁₈", "family": "selector and phase-change alloys", "design": {"base": "Se", "second": "Ge", "second_percent": 30, "third": "S", "third_percent": 18, "fourth": null, "fourth_percent": 0}, "nominal_atomic_percent": {"Ge": 30.0, "S": 18.0, "Se": 52.0}, "method": "One cell of this glass, which learned potentials quenched from the melt and DFT then relaxed. One cell's values scatter about the glass's. The melts were cooled under a load, which was chosen to bring six trial glasses near their measured densities. So fast a quench leaves more disorder than a real glass has, and the composition may really crystallise or unmix. VASP then calculated the cells in r²SCAN+rVV10 at one k-point, without spin. A cell counts as relaxed if no force is over 0.15 eV/Å. A learned potential proposes how the ions follow a strain or a field, and directions in which it slides are pinned. That can leave one cell's modulus a fifth too high. The moduli are Voigt's averages, an upper bound. Neighbours are counted within 0.4 Å of the sum of their covalent radii but not across four-membered rings, and their means are over the atoms. The mean bond length averages each kind of bond's median. The formation energy is from the elements' crystals and molecules, whose runs had their own cutoff and k-meshes, with no correction. The electrons' responses are plain r²SCAN's. The spectrum is of independent electrons on a finer mesh, with the empty bands raised by HSE06's shift. Tauc's line is fitted where α is 100,000 to 400,000 per cm. The index is at 1550 nm, from that spectrum alone. The index leaves out the defects' absorption, below the Tauc gap or under 0.25 eV in r²SCAN. A nearly gapless cell's index can be a fifth from the others'.", "check_against_measurements": {"summary": "Against measurements on chalcogenide films and glasses, this method's mean error, and its root-mean-square error in a change, were: density 3% low and 4% (32 cases, and 1 with no value); Young's modulus 14% low and 20% (32 cases); index 7% high and 11% (18 cases); dielectric constant κ 4% high and 24% (8 cases, and 2 with no value); Tauc gap 22% low and 29% (27 cases). Over amorphous materials of all sorts, they were 1% high and 2% for 50 bond lengths, and 1% high and 13% for 53 coordination numbers. Between like materials the Tauc gap did no better than predicting no change. There were too few cases to judge dielectric constant κ. No formation energy or thermal conductivity was compared.", "properties": {"density": {"bar": "met", "least_change_taken_as_resolved": "10%"}, "Young's modulus": {"bar": "missed, with an error in a change of 20%, against a bar of 13% and 44% for predicting no change", "least_change_taken_as_resolved": "22%"}, "refractive index": {"bar": "missed, with an error in a change of 11%, against a bar of 3.5% and 22% for predicting no change", "least_change_taken_as_resolved": "13%"}, "mean bond length": {"bar": "missed, with an error in a change of 2.7% among films, against a bar of 2% and 22% for predicting no change", "least_change_taken_as_resolved": "4%"}, "mean coordination number": {"bar": "missed, with an error in a change of 13% (15% among films), against a bar of 10% and 69% for predicting no change", "least_change_taken_as_resolved": "17%"}}, "failed": {"Tauc gap, between like materials": "an error in a change of 29%, against a bar of 9% and 24% for predicting no change"}}, "atoms_in_the_cell": {"Ge": 30, "S": 18, "Se": 52}, "density_g_per_cm3": 3.608, "youngs_modulus_gpa": 13.602, "mean_coordination": 2.6, "mean_bond_length_angstrom": 2.339, "formation_energy_ev_per_atom": -0.199, "bulk_modulus_gpa": 10.848, "shear_modulus_gpa": 5.268, "failures": [], "structure_from_the_learned_potential": {"cubic_cell_side_angstrom": 14.583, "positions_angstrom": {"Ge": [[10.385, 4.32, 12.611], [3.346, 3.661, 4.876], [8.414, 6.554, 13.319], [5.025, 0.441, 5.392], [13.096, 2.926, 14.223], [6.527, 13.576, 11.158], [2.088, 5.717, 7.54], [2.025, 10.656, 3.561], [4.967, 12.73, 8.301], [1.368, 5.13, 13.613], [11.755, 11.692, 0.487], [6.129, 0.317, 14.343], [13.144, 6.047, 7.716], [3.408, 5.776, 10.601], [6.485, 8.796, 13.871], [4.488, 9.052, 3.528], [5.053, 9.974, 10.657], [1.637, 7.642, 1.524], [7.859, 0.272, 3.068], [14.362, 14.199, 14.088], [8.656, 10.456, 1.646], [12.832, 9.368, 9.057], [5.294, 2.191, 2.392], [8.48, 7.822, 3.925], [12.594, 13.838, 6.547], [10.318, 12.713, 3.882], [11.237, 6.635, 5.518], [14.108, 13.246, 3.223], [13.379, 11.484, 12.014], [0.579, 4.069, 2.446]], "S": [[11.167, 5.16, 7.179], [4.203, 0.488, 3.342], [7.523, 2.349, 2.432], [6.555, 10.264, 0.972], [11.474, 12.622, 11.599], [8.493, 11.456, 3.67], [9.581, 11.755, 0.117], [14.335, 10.199, 10.518], [6.624, 6.711, 0.082], [12.981, 7.217, 9.596], [7.61, 1.421, 13.081], [3.787, 4.824, 8.646], [4.769, 4.152, 3.223], [0.021, 1.625, 13.2], [10.825, 5.618, 3.563], [4.676, 1.916, 0.271], [1.874, 7.401, 10.469], [10.088, 0.118, 2.943]], "Se": [[7.201, 11.291, 10.399], [12.065, 13.955, 14.513], [9.794, 8.487, 5.785], [13.141, 2.886, 2.001], [5.582, 6.558, 11.157], [0.713, 12.808, 12.434], [13.468, 7.415, 5.809], [2.678, 4.023, 11.982], [11.66, 4.217, 10.607], [8.145, 4.662, 11.93], [3.888, 13.086, 6.277], [10.083, 2.745, 9.674], [10.832, 2.322, 13.813], [2.262, 3.933, 0.83], [1.602, 7.482, 13.725], [3.954, 7.328, 1.998], [8.587, 14.317, 12.036], [12.256, 11.479, 2.905], [7.363, 0.039, 5.4], [1.02, 13.846, 1.512], [13.127, 0.373, 4.472], [13.636, 10.314, 7.002], [4.1, 11.228, 2.625], [12.887, 10.036, 13.872], [4.442, 9.605, 12.894], [10.717, 12.069, 9.583], [0.631, 9.773, 1.875], [4.396, 2.383, 6.609], [10.617, 6.189, 14.072], [2.923, 5.923, 5.359], [14.047, 12.502, 7.872], [6.441, 8.682, 4.821], [3.475, 11.445, 9.663], [10.554, 9.735, 9.613], [6.808, 13.442, 1.488], [10.532, 12.675, 6.232], [4.964, 13.396, 12.897], [12.68, 1.302, 7.713], [13.6, 5.054, 13.328], [8.347, 8.776, 12.438], [5.684, 8.064, 9.385], [9.716, 8.419, 1.934], [0.895, 12.267, 4.824], [5.673, 0.175, 9.3], [8.631, 5.446, 3.846], [0.187, 4.362, 7.973], [1.283, 2.69, 4.252], [6.987, 11.427, 8.074], [1.908, 7.954, 8.316], [11.388, 0.824, 9.643], [0.0, 6.359, 2.677], [2.806, 9.181, 5.23]]}}, "structure_relaxed_by_dft": {"cubic_cell_side_angstrom": 14.673, "positions_angstrom": {"Ge": [[10.37, 4.236, 12.643], [3.095, 3.599, 4.846], [8.466, 6.42, 13.595], [4.882, 0.358, 5.503], [13.402, 2.84, 13.858], [6.601, 13.678, 11.342], [2.051, 5.788, 7.601], [2.137, 10.738, 3.727], [5.056, 12.822, 8.434], [1.355, 5.328, 13.571], [11.804, 11.742, 0.778], [6.121, 0.18, 14.583], [13.243, 6.314, 7.797], [3.638, 5.96, 10.58], [6.598, 8.772, 13.894], [4.49, 8.9, 3.469], [5.215, 10.011, 10.698], [1.513, 7.747, 1.565], [7.79, 0.136, 3.256], [0.088, 14.302, 14.428], [8.615, 10.562, 1.616], [12.929, 9.695, 9.206], [5.179, 2.073, 2.495], [8.576, 7.794, 3.79], [12.539, 13.96, 6.305], [10.192, 12.529, 3.962], [11.44, 6.865, 5.465], [14.453, 13.128, 2.812], [13.531, 11.608, 12.399], [0.442, 4.094, 2.268]], "S": [[11.271, 5.446, 7.187], [4.076, 0.37, 3.441], [7.406, 2.242, 2.69], [6.578, 10.439, 0.691], [11.732, 12.94, 12.015], [8.253, 11.402, 3.691], [9.647, 11.92, 0.208], [14.417, 10.56, 10.657], [6.629, 6.75, 0.18], [13.144, 7.504, 9.68], [7.766, 1.245, 13.489], [3.756, 4.848, 8.663], [4.553, 4.062, 3.203], [0.137, 1.36, 12.997], [11.152, 5.784, 3.514], [4.681, 1.833, 0.336], [2.096, 7.593, 10.475], [9.999, 14.6, 3.113]], "Se": [[7.332, 11.395, 10.577], [12.423, 13.995, 0.318], [9.892, 8.651, 5.591], [13.129, 2.994, 1.538], [5.928, 6.574, 10.87], [0.92, 12.55, 13.078], [13.665, 7.632, 5.873], [3.124, 4.413, 12.265], [10.995, 4.707, 10.385], [7.987, 4.352, 12.577], [3.772, 13.134, 6.503], [9.991, 2.729, 9.614], [11.183, 2.129, 13.327], [2.181, 4.048, 0.695], [1.301, 7.682, 13.855], [3.806, 7.207, 1.952], [8.669, 14.333, 12.251], [11.95, 11.191, 3.099], [7.22, 14.563, 5.578], [1.389, 0.016, 1.614], [13.209, 0.143, 4.223], [13.748, 10.569, 7.113], [4.192, 11.082, 2.597], [12.829, 10.078, 14.116], [4.519, 9.382, 12.846], [11.007, 12.472, 9.962], [0.595, 9.866, 2.104], [4.154, 2.343, 6.608], [10.722, 6.024, 14.194], [2.773, 5.888, 5.363], [14.024, 12.83, 7.791], [6.435, 8.314, 4.716], [3.604, 11.523, 9.832], [10.691, 10.132, 9.865], [6.678, 13.416, 1.688], [10.508, 12.648, 6.296], [5.009, 13.394, 13.048], [12.56, 1.451, 7.322], [13.87, 4.846, 12.689], [8.496, 8.581, 12.52], [5.939, 8.254, 9.265], [9.614, 8.455, 1.741], [1.171, 12.537, 4.783], [5.739, 0.174, 9.486], [8.984, 5.44, 3.801], [0.113, 4.568, 8.196], [1.015, 2.707, 4.139], [7.136, 11.589, 8.246], [2.054, 8.065, 8.308], [11.771, 1.209, 9.543], [14.553, 6.378, 2.639], [2.957, 9.146, 5.294]]}}, "run_times": ["melt and quench on a learned NEP in LAMMPS, and an anneal on PET-MAD-S 1.6, 6 runs (100 atoms): 994 to 1,349 s each on 4 vCPUs (AMD EPYC).", "r²SCAN+rVV10 relaxation in VASP, 6 runs (100 atoms): 357 to 2,075 s each on 16 vCPUs (AMD EPYC).", "r²SCAN response to a field in VASP, 4 runs (100 atoms): 1,412 to 3,936 s each on 16 vCPUs (AMD EPYC, Intel Xeon).", "r²SCAN+rVV10 force constants in VASP, 4 runs (100 atoms): 561 to 956 s each on 16 vCPUs (AMD EPYC, Intel Xeon).", "r²SCAN+rVV10 elastic constants in VASP, 6 runs (100 atoms): 943 to 1,672 s each on 16 vCPUs (AMD EPYC).", "HSE06 levels in VASP, 4 runs (100 atoms): 237 to 318 s each on 16 vCPUs (AMD EPYC).", "r²SCAN optical spectrum in VASP, 4 runs (100 atoms): 472 to 856 s each on 16 vCPUs (AMD EPYC, Intel Xeon)."]}